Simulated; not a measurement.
{"formula": "Li2TiOS2", "space_group": "P2_1/c", "property": "effective masses", "method": {"name": "r²SCAN without spin–orbit coupling or phonons, as the bare bands' conductivity masses, averaged over each edge's carriers at 300 K", "program": "The DFT code and BoltzTraP2 26.3.1"}, "notes": ["A carrier's mass is the harmonic mean over directions.", "The distance to the next band is the least at one k-point, among the states within 0.1 eV of the edge.", "Coordinates of k are in the reciprocal axes of the conventional cell.", "The remaining notes are on the crystal's structure and ground state.", "The gap in r²SCAN is typically 20 to 30% too narrow, by our tests."], "caution": "Some of these results are doubtful; see the notes after them.", "structure": {"cell": {"a": 6.434, "b": 12.456, "c": 5.539, "beta": 113.94}, "sites": [["Li", "4e", 0.0891, 0.1391, 0.0499], ["Li", "4e", 0.2911, 0.5563, 0.1759], ["Ti", "4e", 0.484, 0.1811, 0.6379], ["O", "4e", 0.4639, 0.6947, 0.1659], ["S", "4e", 0.1204, 0.1439, 0.5459], ["S", "4e", 0.2927, 0.5483, 0.6341]], "relaxed_in": "r²SCAN", "starting_structure": "a calculated one from the Materials Project"}, "values": {"electron_mass_mₑ": 3.3, "electron_masses_by_direction_mₑ": {"at 12° from the normal to the ab plane": 2.1, "at 12° from a": 3.0, "along b": 12}, "electron_density_of_states_mass_mₑ": 4.6, "effective_density_of_conduction_states_at_300_K_per_cm3": 2.4e+20, "conduction_bottom_at": "near k = (0.5, 0.39, 0)", "distance_to_the_next_conduction_band_eV": 0.0, "hole_mass_mₑ": 2.2, "hole_masses_by_direction_mₑ": {"at 4° from the normal to the ab plane": 1.4, "at 4° from a": 2.9, "along b": 3.0}, "hole_density_of_states_mass_mₑ": 3.2, "effective_density_of_valence_states_at_300_K_per_cm3": 1.4e+20, "valence_top_at": "near k = (0.38, 0, −0.55)", "distance_to_the_next_valence_band_eV": 0.0}, "ground_state": {"method": "r²SCAN", "program": "dft", "energy_above_hull_meV_per_atom": 61, "magnetic_order": "none"}, "notes_on_the_results": {"on_the_method": {"known_error": "We have no test on bands as narrow as its electrons', whose masses depend strongly on the functional, and whose real carriers often hop as small polarons, while in our tests the holes' masses of nine semiconductors were 13% off HSE06's."}}, "run_times": {"this_property": ["r²SCAN single point with band energies, 6 runs (24 atoms, 24 k-points): from 13 s (bands at 46 k-points) to 67 s (bands at 320 k-points) on 16 vCPUs, summing to 2.7 min.", "r²SCAN single point with band energies (24 atoms, 24 k-points, bands at 2 k-points): 26 s on 4 vCPUs (Intel Xeon).", "BoltzTraP2, band interpolation and Boltzmann transport (24 atoms, 13 bands, 616 irreducible k-points): 25 s on 4 vCPUs (Intel Xeon).", "Together these used 47 vCPU-minutes."]}}